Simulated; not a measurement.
{"formula": "GeCl2·2H2O", "space_group": "P2_1/c", "property": "relaxed structure and formation energy", "method": {"name": "r²SCAN+rVV10", "program": "dft", "known_error": "On molecular and organic crystals with hydrogen in our tests, none with a Hubbard U, it put 14 formation energies 0.1 eV per atom below their measured enthalpies, and made volumes 5% too small, on average. Its competing phases and elements may have used any of our builds. Put on one zero, their energies agreed within 0.13 meV per atom in nine of ten, but about one magnetic run in fifty ended in another state."}, "notes": ["A learned potential took the relaxation's first steps, and DFT finished it. No distortion of lower symmetry was looked for, except any that an order of spins or orbitals brings, so the crystal may be unstable against one.", "The hull is built from a list of measured and predicted phases of these elements, in the same method. Most of those were relaxed by a learned potential and then loosely by DFT, which in a few left the potential's cell as it was.", "The formation energy leaves out zero-point energy, which matters with so much hydrogen.", "The cohesive energy is relative to free atoms, and not to free molecules.", "A label such as O1 counts that element's sites, in the structure's order.", "Our list of phases has no other structure of this formula, so none was compared.", "In a crystal of molecules, the gap in r²SCAN+rVV10 was typically 35 to 45% narrower than by G₀W₀ in our tests."], "structure": {"cell": {"a": 8.785, "b": 7.078, "c": 8.767, "beta": 114.49}, "sites": [["Ge", "4e", 0.1429, 0.219, 0.4712], ["O", "4e", 0.393, 0.1829, 0.0821], ["O", "4e", 0.4257, 0.6898, 0.5931], ["H", "4e", 0.3313, 0.7252, 0.0405], ["H", "4e", 0.3929, 0.0423, 0.0925], ["H", "4e", 0.4553, 0.2052, 0.0102], ["H", "4e", 0.4855, 0.7354, 0.7086], ["Cl", "4e", 0.2035, 0.0021, 0.6917], ["Cl", "4e", 0.2235, 0.0065, 0.3181]], "relaxed_in": "r²SCAN+rVV10", "before_relaxation": {"source": "a guess, made by putting other elements into another crystal's structure, and relaxing or resizing it with learned potentials", "space_group": "P2_1/c", "cell": {"a": 9.081, "b": 7.099, "c": 8.865, "beta": 114.43}, "sites": [["Ge", "4e", 0.1465, 0.2173, 0.4723], ["O", "4e", 0.39, 0.1809, 0.0826], ["O", "4e", 0.4314, 0.6937, 0.59], ["H", "4e", 0.3425, 0.7187, 0.0379], ["H", "4e", 0.39, 0.0413, 0.0916], ["H", "4e", 0.4506, 0.2045, 0.0124], ["H", "4e", 0.4905, 0.7385, 0.7039], ["Cl", "4e", 0.2027, 0.0011, 0.688], ["Cl", "4e", 0.2232, 0.0056, 0.319]]}}, "values": {"formation_energy_eV_per_atom": -1.055, "energy_above_hull_meV_per_atom": 0, "cohesive_energy_eV_per_atom": 3.47, "band_gap_eV": 4.69, "gap_is_direct": false, "least_direct_gap_eV": 4.71, "density_g_per_cm3": 2.4, "volume_Å3_per_atom": 13.78, "magnetic_order": "none", "dimensions_of_bonding": 0, "is_polar": false, "nearest_neighbours_Å": {"O–H": 0.97, "Ge–O": 2.12, "Ge–Cl": 2.31}, "neighbours": {"Ge": "1 O at 2.12 Å and 2 Cl at 2.31 and 2.35 Å [GeOCl₂ trigonal pyramid]", "O1": "2 H at 1.00 Å (104° apart) and 1 Ge at 2.12 Å", "O2": "2 H at 0.97 and 0.98 Å (106° apart)", "H1": "1 O at 0.97 Å, facing 1 Cl at 2.42 Å (O–H···Cl 141°)", "H2 and H3": "1 O at 1.00 Å, facing 1 O at 1.65 to 1.67 Å (O–H···O 166 to 167°)", "H4": "1 O at 0.98 Å, facing 1 O at 1.79 Å (O–H···O 176°)", "Cl1 and Cl2": "1 Ge at 2.31 to 2.35 Å"}, "lowest_mixture_of_other_formulas": [{"formula": "(H3O)Cl·2H2O", "space_group": "Cc", "share_of_atoms": 0.698, "formation_energy_eV_per_atom": -1.036, "structure_is_from": "the Materials Project"}, {"formula": "GeCl4", "space_group": "P2_1/c", "share_of_atoms": 0.198, "formation_energy_eV_per_atom": -1.155, "structure_is_from": "the Materials Project"}, {"formula": "Ge", "share_of_atoms": 0.056}, {"formula": "GeO2", "space_group": "P4_2/mnm", "share_of_atoms": 0.048, "formation_energy_eV_per_atom": -1.903, "structure_is_from": "the Materials Project"}], "energy_above_that_mixture_meV_per_atom": -11}, "notes_on_the_results": {"notes": ["The strongest bonds, judged by their lengths, form separate GeOH₂Cl₂ and H₂O groups, and the shortest contact between those is O–H at 1.65 Å. Between atoms other than H it is O–O at 2.63 Å.", "The formation energy is relative to diamond Ge, O₂ molecules, H₂ molecules and Cl₂ molecules.", "The relaxed crystal is itself among the listed phases, one built by analogy with a form of SnO₂H₄Cl₂.", "No moments survive from a start with parallel spins.", "The band gap is indirect, from a point near k = (0.57, 0.37, −0.18) to a point near k = (0.49, 0.21, 0). At their nearest, the two edges' k-points lie 0.20 Å⁻¹ apart. The least direct gap lies at a point near k = (0, 0.42, 0). Here k is in the reciprocal axes of the conventional cell."]}, "run_times": {"relaxation_and_ground_state": ["The learned potential PET-MAD, first guess at the structure, which DFT may not use (36 atoms): 18 s on 4 vCPUs (AMD EPYC).", "r²SCAN+rVV10 single point (36 atoms, 24 k-points, spin-polarised): 11 s on 16 vCPUs (Intel Xeon).", "r²SCAN+rVV10 relaxation, 2 runs (36 atoms): 16 s (90 k-points, 2 steps) and 20 s (24 k-points, 9 steps) on 16 vCPUs (Intel Xeon).", "r²SCAN+rVV10 single point with band energies, 3 runs (36 atoms, 24 k-points): from 6 s (bands at 36 k-points) to 18 s (bands at 55 k-points) on 16 vCPUs, summing to 40 s.", "Together these used 24 vCPU-minutes."]}}